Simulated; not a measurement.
{"formula": "Ba2AlTaO6", "space_group": "Fm-3m", "property": "Seebeck coefficient against doping and temperature", "of": {"carriers": "electrons"}, "method": {"name": "Boltzmann equation at a constant relaxation time, on HSE06's bands with spin–orbit coupling, as our own script fitted them to its levels and r²SCAN's", "program": "The DFT code and BoltzTraP2 26.3.1", "known_error": "In our only tests with gaps over 1 eV in r²SCAN, on three oxides and TiCoSb, whose gaps reach 2.2 eV, it fell short of all 14 measured coefficients, typically by a third."}, "notes": ["BoltzTraP2 interpolated the bands from 66 k-points that symmetry leaves distinct, and misses further points near the edges by about 1 meV.", "Each mass is that of one parabolic band with as many electrons and the same conductivity or Seebeck coefficient.", "While one sign of carrier conducts, the coefficient depends on how the relaxation time changes with energy, and not on its length. The second set of values has scattering in proportion to the density of states, which in doped crystals missed measurements by more, nearly always falling short, and sometimes had the wrong sign.", "Doping only moves the Fermi level in the static crystal's bands, which is crude at 10²¹ per cm³. Phonon drag and polarons are left out, and whether the crystal can be so doped or so heated isn't calculated.", "The remaining notes are on the crystal's structure and ground state.", "In a wide-gap oxide of Ti, V, Nb, Ta, Mo or W, the gap in r²SCAN is typically 0 to 15% below the measured edge of absorption, by our tests.", "With spin–orbit coupling a gap in r²SCAN is usually too narrow, so it needn't be nearer the real one than the gap without."], "values": {"net_doping_per_cm3": [1e+18, 1e+19, 1e+20, 1e+21], "seebeck_coefficient_microvolt_per_K": {"300 K": [-570, -374, -191, -76], "600 K": [-687, -489, -297, -138], "900 K": [-754, -556, -361, -182]}, "seebeck_coefficient_with_scattering_by_density_of_states_microvolt_per_K": {"300 K": [-500, -304, -128, -26], "600 K": [-602, -405, -214, -67], "900 K": [-668, -470, -275, -107]}, "conductivity_over_relaxation_time_1e18_per_ohm_m_s": {"300 K": [0.027, 0.27, 2.6, 22], "600 K": [0.024, 0.24, 2.3, 21], "900 K": [0.021, 0.21, 2.1, 19]}, "fermi_level_above_the_conduction_band_bottom_eV": {"300 K": [-0.1, -0.04, 0.03, 0.16], "600 K": [-0.27, -0.15, -0.03, 0.14], "900 K": [-0.47, -0.29, -0.11, 0.1]}, "conductivity_mass_in_electron_masses": {"300 K": [1.1, 1.1, 1.1, 1.3], "600 K": [1.2, 1.2, 1.2, 1.4], "900 K": [1.3, 1.3, 1.4, 1.5]}, "seebeck_mass_in_electron_masses": {"300 K": [1.8, 1.8, 1.9, 2.6], "600 K": [2.2, 2.2, 2.3, 2.7], "900 K": [2.5, 2.5, 2.5, 2.7]}, "highest_power_factor_over_relaxation_time_1e10_W_per_m_K2_s": {"300 K": 13, "600 K": 40, "900 K": 63}, "doping_at_that_power_factor_per_cm3": {"300 K": 1e+21, "600 K": 1e+21, "900 K": 1e+21}, "seebeck_coefficient_at_that_power_factor_microvolt_per_K": {"300 K": -76, "600 K": -138, "900 K": -182}, "with_a_coefficient_of_at_least_100_microvolt_per_K": {"highest_power_factor_over_relaxation_time_1e10_W_per_m_K2_s": {"300 K": 12}, "doping_at_that_power_factor_per_cm3": {"300 K": 5e+20}, "seebeck_coefficient_at_that_power_factor_microvolt_per_K": {"300 K": -100}}, "gap_of_these_bands_eV": 5.08}, "structure": {"cell": {"a": 7.974}, "sites": [["Ba", "8c", 0.25, 0.25, 0.25], ["Al", "4a", 0, 0, 0], ["Ta", "4b", 0.5, 0.5, 0.5], ["O", "24e", 0.2479, 0, 0]], "relaxed_in": "r²SCAN", "starting_structure": "a calculated one from the Alexandria database"}, "ground_state": {"method": "r²SCAN", "program": "dft", "energy_above_hull_meV_per_atom": 0, "magnetic_order": "none"}, "notes_on_the_results": {"notes": ["The bands are r²SCAN's, corrected by a fit to HSE06's own levels at 39 k-points. Near the edges the fit misses a point that is left out of it by about 1 meV, on average.", "The bands have a gap of 5.08 eV, against a gap of 4.03 eV in r²SCAN with spin–orbit coupling.", "Within 0.3 eV of their bottom, the conduction bands have minima at Γ (one valley, shared by 2 bands).", "The highest power factor is sought among the dopings of 10¹⁷ to 10²¹ per cm³ that give the coefficient the carriers' own sign, and leave the Fermi level within 0.5 eV of the gap. At 300, 600 and 900 K it is still rising at one of those limits. At 300 K its coefficient is under 100 μV/K in size, so the carriers' own conduction of heat would leave a poor thermoelectric."]}, "run_times": {"this_property": ["r²SCAN+SOC single point with band energies, 4 runs (10 atoms, 4×4×4 k-mesh): from 8 s (bands at 2 k-points) to 20 s (bands at 20 k-points) on 4 vCPUs (AMD EPYC), summing to 51 s.", "r²SCAN+SOC single point with band energies (10 atoms, 4×4×4 k-mesh, bands at 59 k-points): 11 s on 16 vCPUs (AMD EPYC).", "Gaussian-process model of a hybrid's correction to the bands, 3 runs: 1 to 2 s each on 4 vCPUs (AMD EPYC), summing to 4 s.", "HSE06+SOC single point with band energies, 2 runs (10 atoms, 4×4×4 k-mesh, light settings): 47 s (bands at 13 k-points) and 55 s (bands at 18 k-points) on 16 vCPUs (AMD EPYC).", "BoltzTraP2, band interpolation and Boltzmann transport (10 atoms, 10 bands, 66 irreducible k-points): 6 s on 4 vCPUs (AMD EPYC).", "BoltzTraP2, band interpolation and search for valleys (10 atoms, 10 bands, 66 irreducible k-points): 3 s on 4 vCPUs (AMD EPYC).", "Together these used 34 vCPU-minutes."]}}